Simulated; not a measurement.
{"formula": "C12H9Cl2N3O4", "space_group": "P-1", "property": "band gap", "method": {"name": "HSE06, without phonons or spin–orbit coupling, but for the values that name the coupling", "program": "dft", "known_error": ""}, "notes": ["Coordinates of k are in the reciprocal axes of the conventional cell."], "structure": {"cell": {"a": 6.854, "b": 9.43, "c": 10.658, "alpha": 97.63, "beta": 99.06, "gamma": 110.28}, "sites": [["C", "2i", 0.0072, 0.128, 0.2227], ["C", "2i", 0.0092, 0.2872, 0.273], ["C", "2i", 0.04, 0.3042, 0.5975], ["C", "2i", 0.0552, 0.1728, 0.8994], ["C", "2i", 0.1371, 0.922, 0.1826], ["C", "2i", 0.1733, 0.0714, 0.2455], ["C", "2i", 0.1871, 0.9708, 0.8579], ["C", "2i", 0.2206, 0.1187, 0.9188], ["C", "2i", 0.2508, 0.1627, 0.6047], ["C", "2i", 0.3864, 0.4163, 0.7283], ["C", "2i", 0.3924, 0.1501, 0.3342], ["C", "2i", 0.4198, 0.2837, 0.6917], ["H", "2i", 0.1668, 0.5831, 0.4188], ["H", "2i", 0.1743, 0.5297, 0.7092], ["H", "2i", 0.2588, 0.7716, 0.5131], ["H", "2i", 0.2658, 0.8808, 0.1999], ["H", "2i", 0.2664, 0.0541, 0.5716], ["H", "2i", 0.3149, 0.9285, 0.8725], ["H", "2i", 0.3352, 0.3411, 0.3688], ["H", "2i", 0.4303, 0.7267, 0.2731], ["H", "2i", 0.5031, 0.5179, 0.7948], ["O", "2i", 0.157, 0.6894, 0.7619], ["O", "2i", 0.1775, 0.3911, 0.346], ["O", "2i", 0.4589, 0.296, 0.3864], ["O", "2i", 0.4952, 0.9245, 0.6434], ["N", "2i", 0.0659, 0.1716, 0.5584], ["N", "2i", 0.1438, 0.6831, 0.4454], ["N", "2i", 0.1985, 0.4257, 0.681], ["Cl", "2i", 0.0873, 0.3557, 0.9741], ["Cl", "2i", 0.4661, 0.2308, 0.017]], "relaxed_in": "r²SCAN+rVV10", "starting_structure": "a measured one from the Crystallography Open Database"}, "values": {"band_gap_eV": 4.0, "gap_type": "direct", "valence_top_at": "zone-boundary point k = (0, 0.5, −0.5)", "conduction_bottom_at": "zone-boundary point k = (0, 0.5, −0.5)", "least_direct_gap_eV": 4.0, "band_gap_with_spin_orbit_eV": 4.0}, "ground_state": {"method": "r²SCAN+rVV10", "program": "dft", "energy_above_hull_meV_per_atom": 245, "band_gap_eV": 3.19, "magnetic_order": "none"}, "notes_on_the_results": {"notes": ["The valence bands are as high at the zone-boundary point k = (0, 0, 0.5), to within 0.01 eV.", "Spin–orbit coupling doesn't change the gap in r²SCAN on this structure, and so is taken not to change HSE06's."]}, "run_times": {"this_property": ["HSE06 single point with band energies (60 atoms, 12 k-points, bands at 6 k-points): 16 s on 32 vCPUs (AMD EPYC).", "r²SCAN single point, 2 runs (60 atoms): 11 s (18 k-points) and 31 s (72 k-points) on 16 vCPUs (Intel Xeon).", "r²SCAN single point with band energies, 2 runs (60 atoms, 18 k-points): 7 s (bands at 21 k-points) and 39 s (bands at 77 k-points) on 16 vCPUs.", "r²SCAN+SOC single point with band energies (60 atoms, 18 k-points, with a search for the band edges over many further k-points): 41 s on 16 vCPUs (Intel Xeon).", "Together these used 43 vCPU-minutes.", "Of these, the runs added for a study of the band edges with spin–orbit coupling (methods run: r²SCAN, r²SCAN+SOC) used 34 vCPU-minutes.", "A calculation may also rest on runs that weren't added for it."]}}